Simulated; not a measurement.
{"formula": "RbTmP4O12", "space_group": "P2_1/c", "property": "relaxed structure and formation energy", "method": {"name": "r²SCAN", "program": "our DFT code", "known_error": "On compounds of trivalent lanthanides with 4f in the core in our tests, it missed measured volumes by 1.5% and five formation enthalpies by 0.1 eV per atom on average. Its competing phases and elements may have used any of our builds. Put on one zero, their energies agreed within 0.13 meV per atom in nine of ten, but about one magnetic run in fifty ended in another state."}, "notes": ["A learned potential took the relaxation's first steps, and DFT finished it. No distortion of lower symmetry was looked for, except any that an order of spins or orbitals brings, so the crystal may be unstable against one.", "The hull is built from a list of measured and predicted phases of these elements, in the same method. Most of those were relaxed by a learned potential and then loosely by DFT, which in a few left the potential's cell as it was.", "A label such as P1 counts that element's sites, in the structure's order.", "The formation energy is relative to bcc Rb, hcp Tm (taken without spin, though weak 5d moments would lower that metal by about 25 meV per atom in r²SCAN with 4f frozen), black P (measured enthalpies usually start from red P or else from white P, which lies higher) and O₂ molecules.", "Our list of phases has no other structure of this formula, so none was compared.", "Tm is calculated as trivalent, with its 4f electrons held in the core, so their moment and levels are left out. Its PAW file is pslibrary's, regenerated with an added f projector that was set by agreement with VASP.", "Holding 4f in the core leaves false steps in formation energy from one lanthanide to the next. In our tests against measurement, and relative to La₂O₃, the sesquioxides in plain r²SCAN are bound too weakly by 0.4 eV for each Pr, 0.25 for Nd and 0.1 for Sm, and too strongly by up to 0.1 for Tb to Er and 0.2 for Tm. Gd's and Lu's, with 4f in the valence, are 0.15 and 0.2 too weak on that scale. The steps are smaller in alloys. The energy above the hull mostly cancels these steps. A frozen 4f shell overstates the lanthanides' contraction. In our r²SCAN tests against measured cells, insulators' volumes were typically 2% too large with Pr or Nd and 1 to 2% too small with Dy to Tm, against 0.5% too large with Y, La or Lu. Tm's empty 4f level may really lie below the conduction band, and narrow the gap.", "The gap in r²SCAN is usually too narrow, unless a real 4f level lies inside it."], "structure": {"cell": {"a": 10.199, "b": 8.793, "c": 12.685, "beta": 124.13}, "sites": [["Rb", "4e", 0.2331, 0.0629, 0.0428], ["Tm", "4e", 0.3158, 0.7278, 0.8176], ["P", "4e", 0.0248, 0.0241, 0.2802], ["P", "4e", 0.1985, 0.6128, 0.0247], ["P", "4e", 0.3272, 0.1708, 0.3685], ["P", "4e", 0.3906, 0.0919, 0.7424], ["O", "4e", 0.0364, 0.5508, 0.9011], ["O", "4e", 0.0737, 0.5868, 0.7191], ["O", "4e", 0.1349, 0.5933, 0.3016], ["O", "4e", 0.1555, 0.1571, 0.3455], ["O", "4e", 0.1634, 0.7146, 0.0997], ["O", "4e", 0.269, 0.0469, 0.5967], ["O", "4e", 0.2807, 0.2102, 0.756], ["O", "4e", 0.2973, 0.6727, 0.9818], ["O", "4e", 0.3719, 0.0256, 0.3367], ["O", "4e", 0.4249, 0.5427, 0.325], ["O", "4e", 0.4317, 0.2437, 0.4949], ["O", "4e", 0.4745, 0.6773, 0.7429]], "relaxed_in": "r²SCAN", "before_relaxation": {"source": "a calculated one from the Materials Project", "space_group": "P2_1/c", "cell": {"a": 10.354, "b": 8.894, "c": 12.817, "beta": 124.14}, "sites": [["Rb", "4e", 0.232, 0.0645, 0.0415], ["Tm", "4e", 0.3151, 0.7271, 0.8171], ["P", "4e", 0.0259, 0.0253, 0.2799], ["P", "4e", 0.1993, 0.6126, 0.024], ["P", "4e", 0.3267, 0.1707, 0.3675], ["P", "4e", 0.3906, 0.0907, 0.7422], ["O", "4e", 0.0382, 0.5493, 0.9012], ["O", "4e", 0.0732, 0.5854, 0.7181], ["O", "4e", 0.1329, 0.5944, 0.3006], ["O", "4e", 0.1558, 0.1587, 0.3443], ["O", "4e", 0.1652, 0.7152, 0.0988], ["O", "4e", 0.2687, 0.0465, 0.5968], ["O", "4e", 0.2818, 0.2098, 0.7558], ["O", "4e", 0.297, 0.6711, 0.9804], ["O", "4e", 0.3689, 0.0257, 0.3342], ["O", "4e", 0.4242, 0.5435, 0.3248], ["O", "4e", 0.4319, 0.2418, 0.4941], ["O", "4e", 0.4755, 0.6752, 0.7438]]}}, "values": {"formation_energy_eV_per_atom": -2.68, "energy_above_hull_meV_per_atom": 0, "band_gap_eV": 6.44, "gap_is_direct": false, "least_direct_gap_eV": 6.45, "density_g_per_cm3": 4.02, "volume_Å3_per_atom": 13.08, "magnetic_order_without_4f_moments": "none", "dimensions_of_bonding": 3, "is_polar": false, "nearest_neighbours_Å": {"P–O": 1.48, "Tm–O": 2.25, "Rb–O": 2.91}, "neighbours": {"Rb": "13 O at 2.91 to 3.67 Å [1 more O at 3.90 Å]", "Tm": "8 O at 2.25 to 2.39 Å [TmO₈ square antiprism]", "P1, P2, P3 and P4": "4 O at 1.48 to 1.61 Å", "O1": "2 P at 1.61 Å (124° apart)", "O2": "1 P at 1.49 Å, 1 Tm at 2.39 Å and 2 Rb at 3.03 and 3.67 Å", "O3, O5, O9 and O12": "1 P at 1.48 to 1.49 Å, 1 Tm at 2.28 to 2.34 Å and 1 Rb at 2.97 to 3.31 Å", "O4, O6 and O7": "2 P at 1.59 to 1.61 Å (130 to 133° apart) and 1 Rb at 3.17 to 3.48 Å", "O8": "1 P at 1.49 Å and 1 Tm at 2.25 Å", "O10 and O11": "1 P at 1.48 to 1.49 Å, 1 Tm at 2.28 to 2.33 Å and 1 Rb at 2.91 to 2.96 Å"}, "shortest_distances_of_other_pairs_Å": {"Rb–P": 3.49}, "lowest_mixture_of_other_formulas": [{"formula": "TmP3O9", "space_group": "Cc", "share_of_atoms": 0.722, "formation_energy_eV_per_atom": -2.744, "structure_is_by_analogy": true}, {"formula": "RbPO3", "space_group": "P2_1/c", "share_of_atoms": 0.278, "formation_energy_eV_per_atom": -2.446, "structure_is_from": "the Materials Project"}], "energy_above_that_mixture_meV_per_atom": -19}, "notes_on_the_results": {"notes": ["Through its 8 O, Tm shares corners with 8 P. Through its 4 O, each P shares corners with 2 Tm and 2 P (P–O–P 124 to 133°). That count leaves out Rb.", "The relaxed crystal is itself among the listed phases, one from the Materials Project, and the Materials Project or the COD lists a sample in its space group.", "No moments survive from a start with parallel spins.", "The band gap is indirect, from a point near k = (0.2, 0.11, 0.27) to Γ. At their nearest, the two edges' k-points lie 0.28 Å⁻¹ apart. The least direct gap lies at Γ. Here k is in the reciprocal axes of the conventional cell."]}, "run_times": {"relaxation_and_ground_state": ["The learned potential PET-OMat, first guess at the structure, which DFT may not use (72 atoms): 25 s on 4 vCPUs (AMD EPYC).", "Our DFT code, r²SCAN single point, 2 runs (72 atoms): 25 s (48 k-points) and 36 s (18 k-points, spin-polarised) on 16 vCPUs (AMD EPYC).", "Our DFT code, r²SCAN relaxation (72 atoms, 18 k-points, 7 steps): 37 s on 16 vCPUs (AMD EPYC).", "Our DFT code, r²SCAN single point with band energies, 2 runs (72 atoms, 18 k-points): 28 s (bands at 20 k-points) and 57 s (bands at 50 k-points) on 16 vCPUs (AMD EPYC).", "Together these used 50 vCPU-minutes."]}}